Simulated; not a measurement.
{"material": "ErSb on InP(001)", "family": "semiconductors under one contact", "design": {"semiconductor": "InP", "face": "(001)", "contact": "ErSb"}, "name": "ErSb on InP(001)", "semiconductor": "InP", "semiconductor_face": "(001)", "contact": "ErSb", "contact_structure": "rock salt", "contact_space_group": "Fm-3m", "spin": "none, so any magnetic order is left out", "terminating_element": null, "segregated_element": null, "method": "Periodic cells of alternating semiconductor and contact, each with two interfaces and its own orientation of the contact, which takes the strain. The learned potential PET-MAD chose each cell's endings and arrangement. Our DFT code then relaxed all but the semiconductor's middle in r²SCAN (PAW, 480 eV). A barrier joins r²SCAN's Fermi level to the bulk's HSE06 band edges through the electrostatic potential in that middle, with spin–orbit coupling in the valence edge. It and the interface energy are means of the cell's two interfaces. The interface energy is against the bulk semiconductor and the strained contact, whose strain energy is the learned potential's, at the chemical potentials given, which are in the middle of any range that is left free, and against the pure element for any added atoms. That with no reservoir has each cell at the potentials that favour it least, of those that the two crystals allow. A relaxation has settled once its forces are under 0.12 eV/Å and the next step promises under 0.03 eV, or once they are under 0.35 eV/Å and two steps have gained under 0.03 eV.", "check_against_measurements": {"summary": "The calculated electron barriers were compared with 84 published values, for cleanly laid metals and a few silicides on 16 semiconductors, and their difference between two semiconductors under one contact was 0.42 eV off (root mean square), or 0.38 eV without two partly finished cases. Diamond, SiC, GaN and ZnO were then set aside, as their barriers had been 0.6 to 1.2 eV off in separate checks of changing the contact, and on the other eleven it was 0.30 eV off, against 0.58 eV for predicting none, with barriers that were 0.16 eV too low on average, and nearly 0.4 eV on ZnS, ZnTe and CdTe. The difference between two contacts on one III–V crystal was worse than predicting none, and so was that between two nitrides or other such compounds on Si or Ge. On Ge, counting a later comparison, six of the seven contacts that were calculated under 0.35 eV measure 0.49 to 0.60. The ordered alloys, InAs, GaSb, AlSb, AlP, BP, BAs, BeTe, CdSe, the polar faces of CdS, compound contacts on any of these but Si and Ge, hole barriers, interface energies and the effect of changing the face are unchecked.", "properties": {"electron barrier": {"bar": "missed, with an error in a change of 0.42 eV, against a bar of 0.40 and 1.50 for predicting no change, once two partly finished cases are counted", "least_change_taken_as_resolved": "0.45 eV"}}, "failed": {"a barrier's change between two contacts on one III–V crystal": "an error in a change of 0.22 eV, against a bar of 0.40 and 0.17 for predicting no change", "a barrier's change between two nitrides or other such compounds on Si or Ge": "an error in a change of 0.36 eV, against a bar of 0.40 and 0.26 for predicting no change"}}, "known_limit": "Where our DFT code holds a lanthanide's 4f shell in the core, it uses pslibrary's PAW files with an added f projector. That projector was set by agreement with VASP, so a repeat in VASP isn't wholly independent.", "notes": ["the 4f electrons of Er are held in the core, as for a trivalent atom", "every interface is clean and at 0 K; the search lets the outer 3 to 4 Å of each crystal mix, which for a reactive metal can take up most or all of the contact, as that may be only 11 Å thick", "the search is short and can miss the lowest arrangement, and the barriers have no image lowering or band bending", "the k-mesh is shifted to leave out the zone's centre, so states at a band's very edge aren't sampled; a negative barrier means that the Fermi level lies in the band, and its size is rough", "VASP supplied the band edges' small steps from the k-mesh to the true extrema, and the spin–orbit shift", "the learned potential was given Y in place of Er"], "caution": "Some of these results are doubtful; see the notes after them.", "electron_barrier_eV": 0.32, "hole_barrier_eV": 1.02, "hse06_band_gap_eV": 1.34, "interface_energy_J_per_m2": -0.12, "interface_energy_with_no_reservoir_J_per_m2": 0.89, "values_are": "means over the cells", "cells_without_a_result": 0, "barrier_standard_error_eV": 0.2, "barrier_standard_error_is": "from the difference between a cell's two interfaces", "chemical_potentials_against_the_elements_eV": {"In": -0.38, "P": -0.38, "Er": -1.34, "Sb": -1.34}, "cells": [{"contact_face": "(100)", "contact_strains_percent": [-3.8, -3.8], "area_angstrom2": 69.7, "formula": "Er19In33P35Sb13", "electron_barrier_eV": 0.0, "hole_barrier_eV": 1.34, "interface_energy_J_per_m2": -0.35, "rough_electron_barriers_at_the_semiconductors_upper_and_lower_faces_from_the_field_in_its_middle_eV": [0.24, -0.24], "k_mesh": [4, 4, 1], "largest_force_eV_per_angstrom": 0.059, "relaxation_settled": true, "thickest_mixed_layer_angstrom": 0.1, "contact_atoms": 32, "contact_atoms_over_3.6_angstrom_from_the_semiconductors": 16, "structure_from_the_learned_potential": {"lattice_angstrom": [[8.349, 0.0, 0.0], [0.0, 8.349, 0.0], [-1.798, -2.377, 37.731]], "species": ["P", "P", "Er", "Er", "P", "Er", "Er", "Sb", "In", "In", "In", "In", "P", "P", "P", "P", "In", "In", "In", "In", "P", "P", "P", "P", "In", "In", "In", "In", "P", "P", "P", "P", "In", "In", "In", "In", "P", "P", "P", "P", "In", "In", "In", "In", "P", "P", "P", "P", "In", "In", "In", "In", "P", "P", "P", "P", "In", "In", "In", "In", "P", "P", "P", "P", "In", "In", "In", "In", "Er", "Er", "Er", "In", "P", "P", "P", "P", "Er", "Er", "Er", "Er", "Sb", "Sb", "Sb", "Sb", "Er", "Er", "Er", "Er", "Sb", "Sb", "Sb", "Sb", "Er", "Er", "Er", "Er", "Sb", "Sb", "Sb", "Sb"], "cartesian_positions_angstrom": [[6.002, 2.373, -12.871], [5.98, 6.555, -12.882], [3.95, 4.534, -12.91], [3.944, 0.247, -12.899], [1.747, 6.545, -12.766], [7.948, 4.557, -12.87], [7.957, 0.192, -12.873], [1.713, 2.383, -12.717], [5.559, 2.104, -10.28], [2.62, 6.265, -10.265], [5.518, 6.277, -10.267], [2.732, 2.073, -10.079], [6.272, 0.0, -8.966], [6.27, 4.191, -8.964], [2.072, 4.198, -8.86], [2.068, 8.307, -8.853], [4.188, 4.202, -7.357], [4.19, 8.348, -7.357], [-0.024, 4.161, -7.397], [-0.03, 8.316, -7.393], [4.186, 6.273, -5.899], [4.182, 2.098, -5.922], [-0.01, 6.241, -5.92], [-0.009, 2.067, -5.937], [6.262, 2.087, -4.428], [6.262, 6.262, -4.428], [2.087, 2.087, -4.428], [2.087, 6.262, -4.428], [6.262, 4.174, -2.952], [6.262, 0.0, -2.952], [2.087, 4.174, -2.952], [2.087, 0.0, -2.952], [0.0, 8.349, -1.476], [0.0, 4.174, -1.476], [4.174, 8.349, -1.476], [4.174, 4.174, -1.476], [0.0, 2.087, 0.0], [0.0, 6.262, 0.0], [4.174, 2.087, 0.0], [4.174, 6.262, 0.0], [2.087, 6.262, 1.476], [2.087, 2.087, 1.476], [6.262, 6.262, 1.476], [6.262, 2.087, 1.476], [2.087, 0.0, 2.952], [2.087, 4.174, 2.952], [6.262, 0.0, 2.952], [6.262, 4.174, 2.952], [4.174, 4.174, 4.428], [4.174, 8.349, 4.428], [0.0, 4.174, 4.428], [0.0, 0.0, 4.428], [4.157, 6.261, 5.924], [4.169, 2.087, 5.906], [0.019, 6.261, 5.924], [0.006, 2.087, 5.906], [6.261, 2.09, 7.352], [6.262, 6.264, 7.366], [2.086, 2.09, 7.37], [2.087, 6.262, 7.432], [6.263, 4.2, 8.863], [6.261, 8.326, 8.86], [2.085, 4.174, 8.944], [2.087, 8.351, 8.938], [8.325, 3.518, 10.236], [8.327, 0.657, 10.228], [4.199, 3.518, 10.23], [4.195, 0.66, 10.232], [6.256, 6.249, 12.701], [2.082, 6.246, 12.646], [6.262, 2.074, 12.703], [2.094, 2.071, 12.656], [8.27, 8.211, 12.695], [4.241, 8.214, 12.701], [8.271, 4.287, 12.71], [4.244, 4.287, 12.704], [0.004, 4.152, 15.533], [0.004, 8.347, 15.508], [4.168, 4.15, 15.519], [4.169, 8.348, 15.525], [6.258, 6.25, 15.733], [6.26, 2.076, 15.692], [2.085, 6.251, 15.644], [2.084, 2.074, 15.682], [6.261, 2.073, 18.784], [6.261, 6.242, 18.783], [2.088, 2.073, 18.759], [2.088, 6.243, 18.745], [4.174, 4.16, 18.753], [4.174, 8.332, 18.778], [-0.001, 4.16, 18.797], [-0.002, 8.333, 18.734], [4.175, 8.324, 21.966], [4.179, 4.152, 21.895], [0.014, 8.324, 21.849], [0.007, 4.15, 22.003], [2.089, 2.07, 21.847], [2.088, 6.237, 21.847], [6.268, 2.063, 21.877], [6.269, 6.242, 21.875]]}, "structure_relaxed_in_r2scan": {"lattice_angstrom": [[8.349, 0.0, 0.0], [0.0, 8.349, 0.0], [-1.816, -2.405, 37.645]], "species": ["P", "P", "Er", "Er", "P", "Er", "Er", "Sb", "In", "In", "In", "In", "P", "P", "P", "P", "In", "In", "In", "In", "P", "P", "P", "P", "In", "In", "In", "In", "P", "P", "P", "P", "In", "In", "In", "In", "P", "P", "P", "P", "In", "In", "In", "In", "P", "P", "P", "P", "In", "In", "In", "In", "P", "P", "P", "P", "In", "In", "In", "In", "P", "P", "P", "P", "In", "In", "In", "In", "Er", "Er", "Er", "In", "P", "P", "P", "P", "Er", "Er", "Er", "Er", "Sb", "Sb", "Sb", "Sb", "Er", "Er", "Er", "Er", "Sb", "Sb", "Sb", "Sb", "Er", "Er", "Er", "Er", "Sb", "Sb", "Sb", "Sb"], "cartesian_positions_angstrom": [[6.011, 2.447, -12.842], [6.007, 6.628, -12.863], [3.973, 4.61, -12.916], [3.966, 0.313, -12.891], [1.75, 6.61, -12.768], [7.955, 4.594, -12.886], [7.978, 0.26, -12.885], [1.74, 2.453, -12.719], [5.541, 2.065, -10.295], [2.586, 6.254, -10.299], [5.487, 6.234, -10.292], [2.702, 2.054, -10.097], [6.264, -0.04, -8.968], [6.264, 4.156, -8.96], [2.078, 4.187, -8.844], [2.071, 8.286, -8.834], [4.196, 4.197, -7.374], [4.2, 8.341, -7.375], [-0.03, 4.137, -7.408], [-0.04, 8.292, -7.403], [4.186, 6.269, -5.891], [4.18, 2.094, -5.916], [-0.01, 6.221, -5.914], [-0.01, 2.049, -5.932], [6.262, 2.087, -4.428], [6.262, 6.262, -4.428], [2.087, 2.087, -4.428], [2.087, 6.262, -4.428], [6.262, 4.174, -2.952], [6.262, 0.0, -2.952], [2.087, 4.174, -2.952], [2.087, 0.0, -2.952], [0.0, 8.349, -1.476], [0.0, 4.174, -1.476], [4.174, 8.349, -1.476], [4.174, 4.174, -1.476], [0.0, 2.087, 0.0], [0.0, 6.262, 0.0], [4.174, 2.087, 0.0], [4.174, 6.262, 0.0], [2.087, 6.262, 1.476], [2.087, 2.087, 1.476], [6.262, 6.262, 1.476], [6.262, 2.087, 1.476], [2.087, 0.0, 2.952], [2.087, 4.174, 2.952], [6.262, 0.0, 2.952], [6.262, 4.174, 2.952], [4.174, 4.174, 4.428], [4.174, 8.349, 4.428], [0.0, 4.174, 4.428], [0.0, 0.0, 4.428], [4.153, 6.261, 5.912], [4.173, 2.088, 5.901], [0.022, 6.261, 5.912], [0.002, 2.088, 5.901], [6.262, 2.088, 7.393], [6.262, 6.262, 7.369], [2.087, 2.088, 7.393], [2.088, 6.26, 7.455], [6.263, 4.212, 8.87], [6.261, 8.312, 8.867], [2.088, 4.163, 8.95], [2.089, 8.358, 8.944], [8.318, 3.518, 10.274], [8.32, 0.647, 10.268], [4.207, 3.518, 10.272], [4.204, 0.647, 10.274], [6.261, 6.248, 12.704], [2.087, 6.248, 12.705], [6.261, 2.076, 12.702], [2.085, 2.084, 12.615], [8.264, 8.189, 12.723], [4.259, 8.189, 12.73], [8.265, 4.308, 12.735], [4.257, 4.309, 12.733], [0.0, 4.159, 15.552], [0.002, 8.34, 15.527], [4.178, 4.161, 15.544], [4.177, 8.338, 15.545], [6.264, 6.251, 15.688], [6.263, 2.075, 15.664], [2.088, 6.25, 15.662], [2.09, 2.076, 15.608], [6.262, 2.075, 18.751], [6.261, 6.246, 18.741], [2.091, 2.077, 18.712], [2.092, 6.245, 18.741], [4.177, 4.158, 18.727], [4.176, 8.336, 18.74], [0.002, 4.159, 18.748], [0.004, 8.334, 18.698], [4.178, 8.328, 21.893], [4.178, 4.155, 21.848], [0.009, 8.327, 21.773], [0.008, 4.153, 21.911], [2.09, 2.072, 21.793], [2.09, 6.245, 21.815], [6.269, 2.07, 21.828], [6.269, 6.243, 21.825]]}}, {"contact_face": "(100)", "contact_strains_percent": [-3.8, -3.8], "area_angstrom2": 87.1, "formula": "Er27In40P45Sb19", "electron_barrier_eV": 0.57, "hole_barrier_eV": 0.77, "interface_energy_J_per_m2": -0.25, "rough_electron_barriers_at_the_semiconductors_upper_and_lower_faces_from_the_field_in_its_middle_eV": [0.83, 0.31], "k_mesh": [4, 4, 1], "largest_force_eV_per_angstrom": 0.068, "relaxation_settled": true, "thickest_mixed_layer_angstrom": 3.2, "contact_atoms": 46, "contact_atoms_over_3.6_angstrom_from_the_semiconductors": 26, "structure_from_the_learned_potential": {"lattice_angstrom": [[4.174, 8.349, 0.0], [-8.349, 4.174, 0.0], [0.288, -2.559, 39.968]], "species": ["P", "P", "P", "Er", "Er", "Er", "Er", "P", "Er", "Sb", "P", "In", "In", "In", "In", "In", "P", "P", "P", "P", "P", "In", "In", "In", "In", "In", "P", "P", "P", "P", "P", "In", "In", "In", "In", "In", "P", "P", "P", "P", "P", "In", "In", "In", "In", "In", "P", "P", "P", "P", "P", "In", "In", "In", "In", "In", "P", "P", "P", "P", "P", "In", "In", "In", "In", "In", "P", "P", "P", "P", "P", "In", "In", "In", "In", "In", "P", "P", "P", "P", "P", "In", "In", "In", "In", "In", "Er", "P", "Er", "P", "P", "Sb", "Sb", "Er", "Er", "Sb", "Er", "Er", "Er", "P", "P", "Er", "Er", "Er", "Er", "Er", "Sb", "Sb", "Sb", "Sb", "Sb", "Er", "Er", "Er", "Er", "Er", "Sb", "Sb", "Sb", "Sb", "Sb", "Er", "Er", "Er", "Er", "Er", "Sb", "Sb", "Sb", "Sb", "Sb"], "cartesian_positions_angstrom": [[-3.663, 10.362, -13.531], [-4.444, 4.321, -13.267], [1.382, 3.491, -13.126], [1.779, 6.288, -13.259], [-1.586, 4.071, -13.123], [-7.169, 4.813, -13.214], [-0.853, 9.856, -13.151], [-1.197, 6.886, -12.982], [-4.08, 7.29, -13.17], [-1.902, 1.0, -12.901], [-3.796, 9.641, -11.496], [-5.61, 6.457, -10.407], [-2.551, 6.44, -10.397], [-2.939, 1.917, -10.309], [2.027, 6.263, -10.275], [-1.7, 10.372, -10.055], [-2.109, 4.152, -9.164], [-6.272, 4.301, -8.981], [2.067, 8.373, -8.791], [-6.239, 8.343, -8.792], [-2.055, 8.27, -8.674], [0.053, 8.272, -7.245], [-4.153, 4.207, -7.476], [-4.193, 8.367, -7.281], [0.027, 0.077, -7.414], [-0.076, 4.121, -7.492], [-4.17, 2.121, -5.935], [-4.167, 6.229, -5.898], [-4.165, 10.504, -5.913], [-0.01, 2.117, -5.911], [-0.006, 6.147, -5.894], [2.087, 6.262, -4.428], [-2.087, 2.087, -4.428], [-2.087, 6.262, -4.428], [-2.087, 10.436, -4.428], [-6.262, 6.262, -4.428], [2.087, 8.349, -2.952], [-2.087, 4.174, -2.952], [-2.087, 8.349, -2.952], [-6.262, 4.174, -2.952], [2.087, 4.174, -2.952], [-4.174, 8.349, -1.476], [0.0, 0.0, -1.476], [0.0, 4.174, -1.476], [0.0, 8.349, -1.476], [-4.174, 4.174, -1.476], [-4.174, 10.436, 0.0], [0.0, 2.087, 0.0], [0.0, 6.262, 0.0], [-4.174, 2.087, 0.0], [-4.174, 6.262, 0.0], [-2.087, 6.262, 1.476], [-2.087, 10.436, 1.476], [-6.262, 6.262, 1.476], [2.087, 6.262, 1.476], [-2.087, 2.087, 1.476], [-2.087, 8.349, 2.952], [-6.262, 4.174, 2.952], [2.087, 4.174, 2.952], [2.087, 8.349, 2.952], [-2.087, 4.174, 2.952], [0.0, 4.174, 4.428], [0.0, 8.349, 4.428], [-4.174, 4.174, 4.428], [-4.174, 8.349, 4.428], [0.0, 0.0, 4.428], [0.04, 6.26, 5.873], [-4.162, 2.073, 5.91], [-4.165, 6.274, 5.881], [-4.16, 10.442, 5.934], [-0.074, 2.079, 5.907], [-6.299, 6.265, 7.296], [2.08, 6.303, 7.414], [-2.134, 2.026, 7.485], [-2.042, 6.272, 7.333], [-2.05, 10.438, 7.419], [-2.05, 8.323, 8.831], [-2.176, 4.222, 8.835], [-5.945, 4.267, 8.826], [1.866, 4.14, 8.839], [2.059, 8.272, 8.995], [-8.082, 4.18, 10.018], [-4.326, 8.053, 10.059], [-0.203, 4.114, 10.411], [-4.048, 5.03, 10.567], [-3.255, 2.321, 11.389], [-1.577, 8.605, 11.501], [-3.872, 10.288, 11.535], [2.079, 7.494, 11.773], [-0.678, 1.83, 11.783], [-0.272, 6.217, 11.893], [-0.096, 10.001, 14.194], [-3.38, 7.658, 14.212], [-3.21, 10.669, 14.299], [-3.585, 4.66, 14.351], [-6.564, 5.222, 14.339], [1.9, 4.087, 14.453], [-1.181, 1.503, 14.531], [-0.41, 6.933, 14.578], [2.413, 6.94, 14.613], [-0.857, 4.228, 14.811], [-6.693, 5.148, 17.472], [-0.856, 4.298, 17.571], [-3.35, 7.649, 17.392], [2.485, 6.834, 17.432], [-0.031, 10.139, 17.493], [-6.264, 8.082, 17.513], [-0.44, 7.229, 17.638], [-2.945, 10.572, 17.462], [-1.278, 1.385, 17.628], [-3.782, 4.713, 17.477], [-6.29, 8.066, 20.6], [-0.44, 7.223, 20.69], [-2.945, 10.574, 20.587], [-1.271, 1.389, 20.694], [-3.78, 4.722, 20.594], [2.486, 6.815, 20.677], [-0.025, 10.149, 20.663], [-6.698, 5.146, 20.688], [-0.86, 4.307, 20.781], [-3.365, 7.65, 20.576], [2.471, 6.817, 23.824], [-0.012, 10.142, 23.899], [-6.691, 5.126, 23.95], [-0.889, 4.306, 24.023], [-3.386, 7.627, 23.728], [-1.263, 1.387, 23.81], [-3.784, 4.712, 23.699], [-6.323, 8.068, 23.699], [-0.448, 7.214, 23.778], [-2.951, 10.564, 23.724]]}, "structure_relaxed_in_r2scan": {"lattice_angstrom": [[4.174, 8.349, 0.0], [-8.349, 4.174, 0.0], [0.3, -2.561, 39.851]], "species": ["P", "P", "P", "Er", "Er", "Er", "Er", "P", "Er", "Sb", "P", "In", "In", "In", "In", "In", "P", "P", "P", "P", "P", "In", "In", "In", "In", "In", "P", "P", "P", "P", "P", "In", "In", "In", "In", "In", "P", "P", "P", "P", "P", "In", "In", "In", "In", "In", "P", "P", "P", "P", "P", "In", "In", "In", "In", "In", "P", "P", "P", "P", "P", "In", "In", "In", "In", "In", "P", "P", "P", "P", "P", "In", "In", "In", "In", "In", "P", "P", "P", "P", "P", "In", "In", "In", "In", "In", "Er", "P", "Er", "P", "P", "Sb", "Sb", "Er", "Er", "Sb", "Er", "Er", "Er", "P", "P", "Er", "Er", "Er", "Er", "Er", "Sb", "Sb", "Sb", "Sb", "Sb", "Er", "Er", "Er", "Er", "Er", "Sb", "Sb", "Sb", "Sb", "Sb", "Er", "Er", "Er", "Er", "Er", "Sb", "Sb", "Sb", "Sb", "Sb"], "cartesian_positions_angstrom": [[-3.661, 10.398, -13.505], [-4.464, 4.327, -13.208], [1.394, 3.501, -13.106], [1.812, 6.298, -13.206], [-1.575, 4.084, -13.078], [-7.173, 4.854, -13.224], [-0.888, 9.874, -13.125], [-1.224, 6.879, -12.977], [-4.085, 7.313, -13.149], [-1.91, 1.015, -12.891], [-3.798, 9.62, -11.49], [-5.569, 6.455, -10.394], [-2.524, 6.463, -10.433], [-2.943, 1.903, -10.322], [1.984, 6.237, -10.241], [-1.709, 10.368, -10.047], [-2.108, 4.156, -9.194], [-6.273, 4.311, -9.001], [2.059, 8.36, -8.79], [-6.236, 8.326, -8.782], [-2.04, 8.256, -8.67], [0.061, 8.269, -7.232], [-4.148, 4.215, -7.497], [-4.178, 8.366, -7.282], [0.03, 0.075, -7.423], [-0.082, 4.112, -7.504], [-4.171, 2.131, -5.942], [-4.168, 6.226, -5.9], [-4.166, 10.505, -5.916], [-0.011, 2.114, -5.913], [-0.008, 6.14, -5.891], [2.087, 6.262, -4.428], [-2.087, 2.087, -4.428], [-2.087, 6.262, -4.428], [-2.087, 10.436, -4.428], [-6.262, 6.262, -4.428], [2.087, 8.349, -2.952], [-2.087, 4.174, -2.952], [-2.087, 8.349, -2.952], [-6.262, 4.174, -2.952], [2.087, 4.174, -2.952], [-4.174, 8.349, -1.476], [0.0, 0.0, -1.476], [0.0, 4.174, -1.476], [0.0, 8.349, -1.476], [-4.174, 4.174, -1.476], [-4.174, 10.436, 0.0], [0.0, 2.087, 0.0], [0.0, 6.262, 0.0], [-4.174, 2.087, 0.0], [-4.174, 6.262, 0.0], [-2.087, 6.262, 1.476], [-2.087, 10.436, 1.476], [-6.262, 6.262, 1.476], [2.087, 6.262, 1.476], [-2.087, 2.087, 1.476], [-2.087, 8.349, 2.952], [-6.262, 4.174, 2.952], [2.087, 4.174, 2.952], [2.087, 8.349, 2.952], [-2.087, 4.174, 2.952], [0.0, 4.174, 4.428], [0.0, 8.349, 4.428], [-4.174, 4.174, 4.428], [-4.174, 8.349, 4.428], [0.0, 0.0, 4.428], [0.032, 6.265, 5.879], [-4.155, 2.075, 5.914], [-4.154, 6.278, 5.892], [-4.166, 10.44, 5.939], [-0.071, 2.079, 5.908], [-6.296, 6.267, 7.298], [2.075, 6.308, 7.428], [-2.124, 2.029, 7.497], [-2.033, 6.285, 7.364], [-2.051, 10.441, 7.424], [-2.022, 8.345, 8.873], [-2.189, 4.224, 8.857], [-5.946, 4.269, 8.83], [1.864, 4.138, 8.844], [2.058, 8.28, 9.022], [-8.083, 4.178, 10.036], [-4.322, 8.074, 10.064], [-0.202, 4.125, 10.425], [-4.071, 5.038, 10.593], [-3.273, 2.338, 11.384], [-1.607, 8.558, 11.551], [-3.868, 10.294, 11.573], [2.116, 7.507, 11.815], [-0.707, 1.82, 11.792], [-0.218, 6.237, 11.891], [-0.094, 9.985, 14.182], [-3.387, 7.636, 14.233], [-3.224, 10.653, 14.3], [-3.606, 4.648, 14.393], [-6.583, 5.21, 14.336], [1.904, 4.074, 14.494], [-1.181, 1.514, 14.545], [-0.4, 6.912, 14.561], [2.413, 6.92, 14.626], [-0.862, 4.226, 14.781], [-6.697, 5.137, 17.466], [-0.868, 4.291, 17.522], [-3.355, 7.641, 17.399], [2.48, 6.83, 17.412], [-0.03, 10.126, 17.513], [-6.274, 8.073, 17.514], [-0.445, 7.217, 17.599], [-2.942, 10.564, 17.442], [-1.277, 1.376, 17.613], [-3.789, 4.699, 17.472], [-6.3, 8.064, 20.573], [-0.449, 7.217, 20.64], [-2.95, 10.567, 20.552], [-1.275, 1.386, 20.658], [-3.784, 4.716, 20.582], [2.481, 6.81, 20.652], [-0.028, 10.139, 20.646], [-6.706, 5.141, 20.652], [-0.869, 4.3, 20.718], [-3.376, 7.642, 20.559], [2.468, 6.819, 23.734], [-0.01, 10.149, 23.829], [-6.683, 5.126, 23.828], [-0.884, 4.308, 23.894], [-3.38, 7.628, 23.663], [-1.257, 1.383, 23.792], [-3.782, 4.713, 23.665], [-6.324, 8.067, 23.677], [-0.443, 7.214, 23.724], [-2.948, 10.566, 23.661]]}}, {"contact_face": "(110)", "contact_strains_percent": [2.1, -3.8], "area_angstrom2": 104.6, "formula": "Er26In49P54Sb19", "electron_barrier_eV": 0.39, "hole_barrier_eV": 0.95, "interface_energy_J_per_m2": 0.23, "rough_electron_barriers_at_the_semiconductors_upper_and_lower_faces_from_the_field_in_its_middle_eV": [0.88, -0.11], "k_mesh": [4, 2, 1], "largest_force_eV_per_angstrom": 0.071, "relaxation_settled": true, "thickest_mixed_layer_angstrom": 2.2, "contact_atoms": 45, "contact_atoms_over_3.6_angstrom_from_the_semiconductors": 26, "structure_from_the_learned_potential": {"lattice_angstrom": [[8.349, 0.0, 0.0], [0.0, 12.523, 0.0], [2.274, 4.762, 38.107]], "species": ["Sb", "Sb", "Sb", "Sb", "Er", "Er", "Er", "Er", "P", "P", "Sb", "Er", "Er", "Er", "Er", "Sb", "P", "Er", "P", "P", "P", "Er", "In", "In", "In", "In", "In", "In", "P", "P", "P", "P", "P", "P", "In", "In", "In", "In", "In", "In", "P", "P", "P", "P", "P", "P", "In", "In", "In", "In", "In", "In", "P", "P", "P", "P", "P", "P", "In", "In", "In", "In", "In", "In", "P", "P", "P", "P", "P", "P", "In", "In", "In", "In", "In", "In", "P", "P", "P", "P", "P", "P", "In", "In", "In", "In", "In", "In", "P", "P", "P", "P", "P", "P", "In", "In", "In", "In", "In", "In", "P", "P", "P", "P", "P", "P", "In", "In", "In", "In", "In", "In", "P", "P", "P", "In", "P", "Er", "Er", "Er", "Er", "Sb", "P", "P", "Er", "Er", "Er", "Sb", "Er", "Sb", "Sb", "Sb", "Er", "Er", "Er", "Er", "Sb", "Sb", "Sb", "Sb", "Er", "Er", "Er", "Er", "Sb", "Sb", "Sb", "Sb"], "cartesian_positions_angstrom": [[4.063, 7.509, -15.879], [8.249, 1.237, -15.834], [4.016, 1.205, -15.826], [8.247, 7.513, -15.78], [4.163, 4.336, -15.833], [8.139, 4.384, -15.813], [4.102, 10.618, -15.797], [8.12, 10.639, -15.64], [5.977, 10.946, -13.849], [6.16, 4.369, -13.748], [1.988, 4.344, -13.736], [6.056, 7.352, -13.624], [6.137, 1.351, -13.636], [2.116, 7.438, -13.612], [1.948, 1.221, -13.546], [1.552, 10.515, -13.002], [7.243, 9.79, -12.485], [8.125, 4.35, -11.757], [4.092, 1.582, -11.713], [4.083, 7.176, -11.695], [8.244, 1.596, -11.686], [4.226, 4.412, -11.714], [6.544, 6.757, -10.513], [1.676, 6.674, -10.512], [2.879, 10.414, -10.417], [5.756, 10.396, -10.36], [2.023, 1.856, -10.147], [6.168, 1.78, -10.133], [6.214, 4.209, -9.191], [2.089, 4.248, -9.163], [2.086, 8.491, -8.816], [2.113, 12.338, -8.771], [6.268, 12.323, -8.694], [6.281, 8.458, -8.718], [4.163, 12.486, -7.275], [4.154, 4.173, -7.5], [4.15, 8.3, -7.346], [0.036, 12.489, -7.316], [-0.012, 4.215, -7.521], [0.035, 8.44, -7.329], [4.175, 2.125, -5.947], [4.172, 6.19, -5.94], [4.17, 10.385, -5.857], [0.003, 2.145, -5.978], [0.004, 6.255, -5.971], [0.004, 10.459, -5.82], [6.262, 10.436, -4.428], [6.262, 2.087, -4.428], [6.262, 6.262, -4.428], [2.087, 10.436, -4.428], [2.087, 2.087, -4.428], [2.087, 6.262, -4.428], [6.262, 0.0, -2.952], [6.262, 4.174, -2.952], [6.262, 8.349, -2.952], [2.087, 0.0, -2.952], [2.087, 4.174, -2.952], [2.087, 8.349, -2.952], [0.0, 8.349, -1.476], [0.0, 12.524, -1.476], [0.0, 4.174, -1.476], [4.174, 8.349, -1.476], [4.174, 12.524, -1.476], [4.174, 4.174, -1.476], [0.0, 10.436, 0.0], [0.0, 2.087, 0.0], [0.0, 6.262, 0.0], [4.174, 10.436, 0.0], [4.174, 2.087, 0.0], [4.174, 6.262, 0.0], [2.087, 6.262, 1.476], [2.087, 10.436, 1.476], [2.087, 2.087, 1.476], [6.262, 6.262, 1.476], [6.262, 10.436, 1.476], [6.262, 2.087, 1.476], [2.087, 8.349, 2.952], [2.087, 0.0, 2.952], [2.087, 4.174, 2.952], [6.262, 8.349, 2.952], [6.262, 0.0, 2.952], [6.262, 4.174, 2.952], [4.174, 4.174, 4.428], [4.174, 8.349, 4.428], [4.174, 12.524, 4.428], [0.0, 4.174, 4.428], [0.0, 8.349, 4.428], [0.0, 0.0, 4.428], [4.17, 6.28, 5.852], [4.188, 10.433, 5.964], [4.195, 2.072, 5.91], [-0.022, 6.269, 5.859], [-0.004, 10.438, 5.906], [-0.001, 2.07, 5.893], [6.284, 2.026, 7.418], [6.235, 6.311, 7.331], [6.309, 10.44, 7.474], [2.085, 2.038, 7.376], [2.084, 6.314, 7.296], [2.051, 10.435, 7.436], [2.053, 4.215, 8.695], [6.263, 4.207, 8.74], [1.919, 8.307, 8.875], [2.106, 12.518, 8.925], [6.355, 8.309, 8.924], [6.334, 12.514, 8.997], [4.118, 8.343, 10.115], [4.139, 4.066, 10.112], [8.347, 4.649, 10.205], [4.192, 12.473, 10.46], [0.096, 0.289, 10.513], [8.326, 7.569, 10.611], [0.072, 2.581, 11.692], [4.151, 2.154, 11.791], [4.091, 10.244, 11.828], [4.202, 6.184, 12.008], [0.12, 11.24, 12.646], [1.99, 8.99, 13.193], [6.29, 9.111, 13.194], [2.145, 3.344, 13.269], [6.299, 3.134, 13.281], [6.312, 12.359, 13.324], [6.269, 6.076, 13.587], [2.131, 6.138, 13.606], [0.012, 6.015, 15.394], [4.224, 6.033, 15.497], [0.041, 12.222, 15.52], [4.186, 9.171, 15.486], [4.396, 12.247, 15.664], [0.076, 2.853, 15.57], [4.22, 2.83, 15.584], [0.021, 9.104, 15.583], [2.151, 2.887, 17.802], [2.168, 9.107, 17.769], [6.318, 2.902, 17.828], [6.278, 9.089, 17.783], [6.388, 12.259, 17.847], [6.333, 5.996, 17.794], [2.163, 12.261, 17.742], [2.105, 6.002, 17.789], [0.127, 12.266, 20.052], [0.063, 5.994, 20.047], [4.222, 12.265, 20.026], [4.222, 5.997, 20.002], [4.233, 9.14, 20.074], [4.198, 2.866, 20.126], [0.063, 9.137, 19.994], [0.074, 2.864, 20.078]]}, "structure_relaxed_in_r2scan": {"lattice_angstrom": [[8.349, 0.0, 0.0], [0.0, 12.523, 0.0], [2.266, 4.747, 37.885]], "species": ["Sb", "Sb", "Sb", "Sb", "Er", "Er", "Er", "Er", "P", "P", "Sb", "Er", "Er", "Er", "Er", "Sb", "P", "Er", "P", "P", "P", "Er", "In", "In", "In", "In", "In", "In", "P", "P", "P", "P", "P", "P", "In", "In", "In", "In", "In", "In", "P", "P", "P", "P", "P", "P", "In", "In", "In", "In", "In", "In", "P", "P", "P", "P", "P", "P", "In", "In", "In", "In", "In", "In", "P", "P", "P", "P", "P", "P", "In", "In", "In", "In", "In", "In", "P", "P", "P", "P", "P", "P", "In", "In", "In", "In", "In", "In", "P", "P", "P", "P", "P", "P", "In", "In", "In", "In", "In", "In", "P", "P", "P", "P", "P", "P", "In", "In", "In", "In", "In", "In", "P", "P", "P", "In", "P", "Er", "Er", "Er", "Er", "Sb", "P", "P", "Er", "Er", "Er", "Sb", "Er", "Sb", "Sb", "Sb", "Er", "Er", "Er", "Er", "Sb", "Sb", "Sb", "Sb", "Er", "Er", "Er", "Er", "Sb", "Sb", "Sb", "Sb"], "cartesian_positions_angstrom": [[4.073, 7.508, -15.791], [8.241, 1.24, -15.764], [4.017, 1.198, -15.746], [8.248, 7.508, -15.674], [4.152, 4.336, -15.768], [8.15, 4.368, -15.75], [4.128, 10.622, -15.792], [8.081, 10.647, -15.614], [5.979, 11.048, -13.845], [6.168, 4.367, -13.695], [1.998, 4.332, -13.667], [6.061, 7.295, -13.587], [6.145, 1.388, -13.6], [2.133, 7.378, -13.578], [1.939, 1.281, -13.524], [1.442, 10.446, -12.922], [7.184, 9.795, -12.515], [8.121, 4.401, -11.731], [4.089, 1.629, -11.727], [4.084, 7.146, -11.699], [8.233, 1.661, -11.701], [4.257, 4.416, -11.645], [6.53, 6.773, -10.557], [1.677, 6.676, -10.535], [2.885, 10.423, -10.412], [5.754, 10.397, -10.354], [2.012, 1.88, -10.152], [6.162, 1.799, -10.143], [6.206, 4.232, -9.211], [2.086, 4.268, -9.165], [2.092, 8.49, -8.826], [2.104, 12.34, -8.777], [6.265, 12.328, -8.703], [6.288, 8.449, -8.73], [4.156, 12.485, -7.279], [4.149, 4.176, -7.514], [4.154, 8.288, -7.365], [0.034, 12.488, -7.322], [-0.01, 4.218, -7.529], [0.045, 8.44, -7.343], [4.175, 2.126, -5.948], [4.173, 6.194, -5.935], [4.171, 10.376, -5.865], [0.0, 2.145, -5.98], [0.002, 6.263, -5.969], [0.002, 10.455, -5.827], [6.262, 10.436, -4.428], [6.262, 2.087, -4.428], [6.262, 6.262, -4.428], [2.087, 10.436, -4.428], [2.087, 2.087, -4.428], [2.087, 6.262, -4.428], [6.262, 0.0, -2.952], [6.262, 4.174, -2.952], [6.262, 8.349, -2.952], [2.087, 0.0, -2.952], [2.087, 4.174, -2.952], [2.087, 8.349, -2.952], [0.0, 8.349, -1.476], [0.0, 12.524, -1.476], [0.0, 4.174, -1.476], [4.174, 8.349, -1.476], [4.174, 12.524, -1.476], [4.174, 4.174, -1.476], [0.0, 10.436, 0.0], [0.0, 2.087, 0.0], [0.0, 6.262, 0.0], [4.174, 10.436, 0.0], [4.174, 2.087, 0.0], [4.174, 6.262, 0.0], [2.087, 6.262, 1.476], [2.087, 10.436, 1.476], [2.087, 2.087, 1.476], [6.262, 6.262, 1.476], [6.262, 10.436, 1.476], [6.262, 2.087, 1.476], [2.087, 8.349, 2.952], [2.087, 0.0, 2.952], [2.087, 4.174, 2.952], [6.262, 8.349, 2.952], [6.262, 0.0, 2.952], [6.262, 4.174, 2.952], [4.174, 4.174, 4.428], [4.174, 8.349, 4.428], [4.174, 12.524, 4.428], [0.0, 4.174, 4.428], [0.0, 8.349, 4.428], [0.0, 0.0, 4.428], [4.172, 6.278, 5.851], [4.19, 10.435, 5.968], [4.196, 2.07, 5.914], [-0.022, 6.269, 5.847], [0.001, 10.445, 5.92], [0.005, 2.065, 5.901], [6.288, 2.02, 7.426], [6.244, 6.308, 7.33], [6.306, 10.419, 7.489], [2.093, 2.03, 7.39], [2.078, 6.318, 7.289], [2.063, 10.416, 7.457], [1.983, 4.218, 8.688], [6.32, 4.206, 8.736], [1.875, 8.286, 8.887], [2.139, 12.515, 8.968], [6.401, 8.286, 8.936], [6.356, 12.509, 9.022], [4.119, 8.362, 9.996], [4.131, 4.04, 9.94], [8.344, 4.748, 10.303], [4.237, 12.492, 10.502], [0.119, 0.306, 10.536], [8.33, 7.618, 10.797], [0.057, 2.589, 11.697], [4.15, 2.319, 11.806], [4.125, 10.119, 11.874], [4.219, 6.168, 11.988], [0.124, 11.294, 12.712], [1.937, 8.998, 13.22], [6.382, 9.152, 13.214], [2.082, 3.34, 13.289], [6.324, 3.17, 13.3], [6.3, 12.409, 13.361], [6.256, 6.072, 13.574], [2.142, 6.124, 13.567], [0.015, 6.012, 15.41], [4.212, 6.043, 15.455], [0.024, 12.193, 15.51], [4.186, 9.16, 15.45], [4.395, 12.232, 15.668], [0.059, 2.86, 15.553], [4.2, 2.798, 15.529], [0.023, 9.09, 15.586], [2.15, 2.872, 17.714], [2.177, 9.095, 17.694], [6.287, 2.891, 17.733], [6.259, 9.075, 17.719], [6.379, 12.247, 17.795], [6.312, 5.98, 17.713], [2.158, 12.236, 17.697], [2.107, 5.981, 17.715], [0.128, 12.237, 19.938], [0.052, 5.982, 19.908], [4.218, 12.247, 19.926], [4.209, 5.966, 19.883], [4.229, 9.121, 19.981], [4.181, 2.848, 20.027], [0.057, 9.107, 19.898], [0.061, 2.837, 19.936]]}}], "notes_on_the_results": {"notes": ["in cells 2 and 3 the two interfaces together are rich in the semiconductor's anions, as the search could choose among a face's endings and add atoms; a real contact with fewer to draw on could have another barrier", "at electron barriers under 0.09 eV the Fermi level is inside r²SCAN's own conduction band, whose electrons may hold the barrier up", "in 2 of its 3 cells the two crystals have mixed, so the interface isn't abrupt: the barrier there is that of the mixed layer found, and not of the contact's own crystal and face, and the interface energy includes the heat of that reaction, as far as this thin cell and short search let it go", "the search could add or remove atoms at the chemical potentials given, as if from a reservoir, and the interface energy includes what that gained; had the two crystals been their only source, with pure elements left over, the same cells would give 0.89 J/m², or less if those elements reacted in turn"]}, "run_times": ["structure search with the learned potential PET-MAD, 3 runs (100 to 148 atoms): 353 to 572 s each on 16 vCPUs (AMD EPYC).", "r²SCAN relaxation in our DFT code, 3 runs (100 to 148 atoms): 76 to 291 s each on 16 vCPUs (AMD EPYC, Intel Xeon).", "r²SCAN single point in our DFT code (100 atoms): 481 s on 16 vCPUs (AMD EPYC).", "r²SCAN single point in our DFT code, 2 runs (131 to 148 atoms): 215 to 218 s each on 16 vCPUs (AMD EPYC, Intel Xeon)."]}